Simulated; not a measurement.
{"subject": "A step of wet etching: the Si–N bond of SiF₃–NHSi(CH₃)₃, attacked in water by OH⁻, with 3 further water molecules", "context": "The cluster is a free molecule that stands for one site of SiCN, with no lattice to hold it. The etchant is met in TMAH, KOH and ammonia baths. Clusters and etchants are crossed systematically, so this needn't be a workable etch, and one step's rate isn't a film's etch rate.", "cluster_smiles": "C[Si](C)(C)[NH:2][Si:1](F)(F)F", "etchant_smiles": "[OH-:3]", "numbered_atoms": "1 is the centre, 2 leaves it, and 3 or an atom like it attacks. Protons on N, O, S and halogens are free to move, so the names are of the starting forms.", "total_charge": -1, "method": {"search": "A learned potential (OrbMol-v2), with a correction for the solvent that we fitted to DFT, searched at random for the complexes, intermediates and saddles, with protons passing directly or by way of the other molecules. It kept only paths on which the named etchant breaks the named bond, though a water may bind the centre too, and which leave the cluster's other bonds whole. So an attack by another of the molecules, on another bond or on a capping group may be faster. Most of that search ran on a quicker network that we taught to copy the potential, which then refined the lowest. All structures are closed shells, so no path by way of radicals, or of the solid's own electrons and holes, was searched.", "structures_and_vibrations": "B3LYP-D4 in PySCF, in a C-PCM continuum of water with SMD's radii (but at least 2 Å for metals), then converged the lowest candidates, followed each saddle downhill to both its ends by relaxations in short steps, and gave the vibrations, by differences of its forces. Its basis is def2-SVP on H to F, and def2-TZVP on heavier atoms without the main groups' f functions, with diffuse functions on N, chalcogens and halogens. Every structure, vibration and energy here is from DFT or beyond. ", "energies": "Final energies are single points by PySCF, in the def2-TZVPD basis with density fitting, in SMD's continuum of water at 25 °C, with SMD18's radii for Br and I and at least 2 Å for each metal. Elements past Kr have def2's scalar-relativistic core potentials, and there is no other relativity, no spin–orbit coupling and no counterpoise correction. The second continuum is C-PCM, with 1.2 times the van der Waals radii (1.32 Å for H, and at least 2.4 Å for metals) and no surface tensions. The values in a vacuum are on the same structures. There most ions with two or more negative charges don't bind their last electrons, which only the basis holds in. CCSD(T) is a composite estimate of its basis limit in a vacuum, with ωB97M-V's solvation energy added: Hartree–Fock in quadruple zeta, MP2's correlation extrapolated from triple and quadruple zeta (both by PySCF), and Psi4's DLPNO-CCSD(T) less its local MP2 in triple zeta, with its normal cut-offs, but for a tight one on pairs and looser ones on triples. The bases are jun-cc-pV(n+d)Z for H, B to F and Al to Cl, cc-pwCVnZ for the d block, and aug-cc-pwCVnZ less its highest diffuse shell for the heavier p block, with core potentials from Cu on. The d block's outer cores and the heavier p block's d shells are correlated, and other cores are frozen. On 14 small reactions of ours, the local approximation was 0.014 eV (0.6% of their mean size) from canonical CCSD(T) on average, and at most 0.04 eV (3%), and bound every complex a little too weakly.", "charges_and_bond_orders": "Charges, Wiberg's bond orders (both in intrinsic atomic orbitals) and frontier levels are ωB97M-V's in SMD. Atoms are numbered by their lines in that point's own structure, and angles are in degrees.", "free_energies": "A free energy adds to each method's energy the zero-point and thermal terms of a rigid rotor and harmonic oscillator, with Grimme's free-rotor entropy for soft modes, at 1 mol/L. Each state is the lowest arrangement that was found for it, with no symmetry number or entropy of conformers, so values are for one bond. Changes of conformer and of hydrogen bonds, the moves of protons away from an intermediate's centre or within the reactants' and products' complexes, and a metal's uptake of water are all taken to be fast.", "barriers_and_rates": "The barrier is the largest rise in free energy along the path, from the separate reactants, their complex, or any intermediate that is reached before that rise's top. B3LYP-D4, with estimated thermal terms, judges which minima off the path are so reached. But where such a minimum seemed deep enough to raise the barrier, and its way in lay within about 30 kJ/mol of that top, ωB97M-V at 25 °C settles it for all methods. Every method's barrier is along the path that is lowest by ωB97M-V, which needn't be its own lowest. Rates are Eyring's, with no tunnelling or recrossing. The continuum is that of pure water at 25 °C at every temperature, which is a rough stand-in for a hot or concentrated bath, and its own entropy is counted in the energy. Bringing molecules together costs a gas's entropy here, so a barrier from the separate reactants probably grows too fast with temperature, by roughly 15 kJ/mol in 100 K, and these rates give no reliable activation energy."}, "known_errors": "These calculations missed their check against measurements, in every method. On 31 measured rates of molecules in water, ωB97M-V's barriers are 13 kJ/mol (17%) off on average, which is over a hundredfold in rate. It orders 49 of 53 clearly different pairs of molecules' rates rightly, but its differences are about as far off as the measured ones are large. Against 19 etch rates of Si, Ge and their compounds, each taken as one site's barrier, it's 27 kJ/mol (30%) off, and orders only 16 of 21 clear pairs rightly, so it doesn't predict selectivities. Its 22 activation energies are 30 kJ/mol (51%) too low on average. No molecule tested an oxidation, fluoride's attack on Si, or any bond of Si or Ge but Si–O, and nothing tested HfO₂, ZrO₂, a low-k film or any III–V compound but AlN. For Si–N bonds, ωB97M-V's barriers are 38 kJ/mol (40%) too low on average against six etch rates of silicon nitride, and they wrongly make it faster than silica in dilute HF. Water's own path also runs in such a bath, so a barrier above water's doesn't mean that this etchant slows the step. In our own tests, three new searches in place of the one, with an earlier and less thorough way of following them up, moved 102 barriers by 4 kJ/mol (6%) on average, 13 of them by over 10, and by at most 26. Converging and vibrating the structures again in a triple-zeta basis on every atom moved 21 smaller cases' barriers by 1.2 kJ/mol (1.4%) on average, and by at most 4. The forces leave out the grid's response. Adding it, on a finer grid, moved 34 structures' free energies by 0.3 kJ/mol on average (0.4% of a typical barrier), and by at most 3.", "separate_reactants": {"about": "The zero of every level is the cluster alone at 1 mol/L, and the etchant together with its waters at 1 mol/L, each in the continuum.", "cluster": {"centre": "Si6", "centre's_charge": 2.07, "centre's_neighbours": [{"atoms": "Si6–N5", "group": "NH(Si), which leaves", "length_ang": 1.658, "bond_order": 0.89, "charge": -1.21, "hydrogen_bonds_accepted": 0}, {"atoms": "Si6–F7", "group": "F", "length_ang": 1.595, "bond_order": 0.66, "charge": -0.57, "hydrogen_bonds_accepted": 0, "angle_from_the_leaving_atom": 111}, {"atoms": "Si6–F8", "group": "F", "length_ang": 1.598, "bond_order": 0.64, "charge": -0.58, "hydrogen_bonds_accepted": 0, "angle_from_the_leaving_atom": 115}, {"atoms": "Si6–F9", "group": "F", "length_ang": 1.598, "bond_order": 0.64, "charge": -0.58, "hydrogen_bonds_accepted": 0, "angle_from_the_leaving_atom": 115}], "highest_filled_eV": -10.01, "lowest_empty_eV": 0.775}, "etchant_with_its_waters": {"molecules": "OH⁻ + 3 H₂O", "highest_filled_eV": -9.85}}, "mechanism": "associative: the centre takes a new group, and the bond breaks afterwards", "lowest_path_found": [{"point": "the reactants' complex", "molecules": "Si₂C₃H₉NF₃⁻ + 4 H₂O", "free_energy_at_25_C_kJ_per_mol": {"ωB97M-V": 28.3, "PBE0-D3(BJ)": 27.4, "r²SCAN-D4": 26.0, "LC-ωPBE-D3(BJ)": 35.2, "ωB97M-V in C-PCM": 26.1}, "energy_without_thermal_terms_by_ωB97M-V_kJ_per_mol": -42.7, "centre": "Si6", "centre's_charge": 1.97, "centre's_neighbours": [{"atoms": "Si6–N5", "group": "N(Si), which leaves", "length_ang": 1.618, "bond_order": 1.09, "charge": -1.37, "hydrogen_bonds_accepted": 2}, {"atoms": "Si6–F7", "group": "F", "length_ang": 1.618, "bond_order": 0.61, "charge": -0.59, "hydrogen_bonds_accepted": 0, "angle_from_the_leaving_atom": 116}, {"atoms": "Si6–F8", "group": "F", "length_ang": 1.619, "bond_order": 0.61, "charge": -0.59, "hydrogen_bonds_accepted": 0, "angle_from_the_leaving_atom": 118}, {"atoms": "Si6–F9", "group": "F", "length_ang": 1.621, "bond_order": 0.6, "charge": -0.59, "hydrogen_bonds_accepted": 0, "angle_from_the_leaving_atom": 116}]}, {"point": "saddle 1", "what": "Between the two ends of its descents, Si6–O10 forms and H23 moves from O10 to O12.", "unstable_mode_per_cm": "66i", "that_mode_mostly_changes": ["Si6–O10"], "free_energy_at_25_C_kJ_per_mol": {"ωB97M-V": 31.6, "PBE0-D3(BJ)": 35.8, "r²SCAN-D4": 28.8, "LC-ωPBE-D3(BJ)": 37.7, "ωB97M-V in C-PCM": 31.0}, "energy_without_thermal_terms_by_ωB97M-V_kJ_per_mol": -32.9, "centre": "Si6", "centre's_charge": 2.02, "centre's_neighbours": [{"atoms": "Si6–N5", "group": "NH(Si), which leaves", "length_ang": 1.659, "bond_order": 0.9, "charge": -1.21, "hydrogen_bonds_accepted": 0}, {"atoms": "Si6–F7", "group": "F", "length_ang": 1.619, "bond_order": 0.6, "charge": -0.59, "hydrogen_bonds_accepted": 0, "angle_from_the_leaving_atom": 106}, {"atoms": "Si6–F8", "group": "F", "length_ang": 1.602, "bond_order": 0.64, "charge": -0.58, "hydrogen_bonds_accepted": 0, "angle_from_the_leaving_atom": 119}, {"atoms": "Si6–F9", "group": "F", "length_ang": 1.604, "bond_order": 0.63, "charge": -0.58, "hydrogen_bonds_accepted": 0, "angle_from_the_leaving_atom": 120}, {"atoms": "Si6–O10", "group": "OH₂", "length_ang": 2.675, "bond_order": 0.11, "charge": -0.82, "hydrogen_bonds_accepted": 0, "angle_from_the_leaving_atom": 81}]}, {"point": "intermediate 1", "what": "an adduct", "molecules": "Si₂C₃H₁₁NOF₃⁻ + 3 H₂O", "free_energy_at_25_C_kJ_per_mol": {"ωB97M-V": -64.3, "PBE0-D3(BJ)": -54.4, "r²SCAN-D4": -60.2, "LC-ωPBE-D3(BJ)": -59.0, "ωB97M-V in C-PCM": -64.6}, "energy_without_thermal_terms_by_ωB97M-V_kJ_per_mol": -146.5, "centre": "Si6", "centre's_charge": 1.94, "centre's_neighbours": [{"atoms": "Si6–N5", "group": "NH(Si), which leaves", "length_ang": 1.729, "bond_order": 0.75, "charge": -1.17, "hydrogen_bonds_accepted": 1}, {"atoms": "Si6–F7", "group": "F", "length_ang": 1.75, "bond_order": 0.46, "charge": -0.64, "hydrogen_bonds_accepted": 1, "angle_from_the_leaving_atom": 91}, {"atoms": "Si6–F8", "group": "F", "length_ang": 1.649, "bond_order": 0.58, "charge": -0.61, "hydrogen_bonds_accepted": 0, "angle_from_the_leaving_atom": 120}, {"atoms": "Si6–F9", "group": "F", "length_ang": 1.698, "bond_order": 0.49, "charge": -0.65, "hydrogen_bonds_accepted": 0, "angle_from_the_leaving_atom": 93}, {"atoms": "Si6–O11", "group": "OH", "length_ang": 1.687, "bond_order": 0.68, "charge": -0.88, "hydrogen_bonds_accepted": 1, "angle_from_the_leaving_atom": 124}]}, {"point": "saddle 2", "what": "Between the two ends of its descents, H29 moves from O11 to N5.", "unstable_mode_per_cm": "356i", "that_mode_mostly_changes": ["O11–H29", "N5–H29"], "free_energy_at_25_C_kJ_per_mol": {"ωB97M-V": -12.0, "PBE0-D3(BJ)": -12.2, "r²SCAN-D4": -20.6, "LC-ωPBE-D3(BJ)": -13.9, "ωB97M-V in C-PCM": -11.5}, "energy_without_thermal_terms_by_ωB97M-V_kJ_per_mol": -85.8, "centre": "Si6", "centre's_charge": 1.97, "centre's_neighbours": [{"atoms": "Si6–N5", "group": "NH₂(Si), which leaves", "length_ang": 1.811, "bond_order": 0.58, "charge": -1.02, "hydrogen_bonds_accepted": 0}, {"atoms": "Si6–F7", "group": "F", "length_ang": 1.705, "bond_order": 0.5, "charge": -0.66, "hydrogen_bonds_accepted": 0, "angle_from_the_leaving_atom": 90}, {"atoms": "Si6–F8", "group": "F", "length_ang": 1.704, "bond_order": 0.5, "charge": -0.65, "hydrogen_bonds_accepted": 0, "angle_from_the_leaving_atom": 89}, {"atoms": "Si6–F9", "group": "F", "length_ang": 1.648, "bond_order": 0.59, "charge": -0.6, "hydrogen_bonds_accepted": 0, "angle_from_the_leaving_atom": 120}, {"atoms": "Si6–O13", "group": "OH", "length_ang": 1.653, "bond_order": 0.76, "charge": -0.94, "hydrogen_bonds_accepted": 0, "angle_from_the_leaving_atom": 117}], "other_changing_bonds": [{"atoms": "N5–H29", "length_ang": 1.175, "bond_order": 0.55}, {"atoms": "O11–H29", "length_ang": 1.381, "bond_order": 0.3}]}, {"point": "intermediate 2", "what": "an adduct", "molecules": "Si₂C₃H₁₂NOF₃ + OH⁻ + 2 H₂O", "free_energy_at_25_C_kJ_per_mol": {"ωB97M-V": -20.2, "PBE0-D3(BJ)": -17.9, "r²SCAN-D4": -26.7, "LC-ωPBE-D3(BJ)": -19.1, "ωB97M-V in C-PCM": -22.4}, "energy_without_thermal_terms_by_ωB97M-V_kJ_per_mol": -98.0, "centre": "Si6", "centre's_charge": 1.98, "centre's_neighbours": [{"atoms": "Si6–N5", "group": "NH₂(Si), which leaves", "length_ang": 1.941, "bond_order": 0.46, "charge": -0.94, "hydrogen_bonds_accepted": 0}, {"atoms": "Si6–F7", "group": "F", "length_ang": 1.647, "bond_order": 0.57, "charge": -0.61, "hydrogen_bonds_accepted": 0, "angle_from_the_leaving_atom": 87}, {"atoms": "Si6–F8", "group": "F", "length_ang": 1.645, "bond_order": 0.57, "charge": -0.61, "hydrogen_bonds_accepted": 0, "angle_from_the_leaving_atom": 87}, {"atoms": "Si6–F9", "group": "F", "length_ang": 1.689, "bond_order": 0.53, "charge": -0.64, "hydrogen_bonds_accepted": 0, "angle_from_the_leaving_atom": 172}, {"atoms": "Si6–O13", "group": "OH", "length_ang": 1.627, "bond_order": 0.81, "charge": -0.97, "hydrogen_bonds_accepted": 0, "angle_from_the_leaving_atom": 95}]}, {"point": "saddle 3", "what": "Between the two ends of its descents, H23 moves from O13 to O10.", "unstable_mode_per_cm": "763i", "that_mode_mostly_changes": ["O10–H23", "O13–H23"], "free_energy_at_25_C_kJ_per_mol": {"ωB97M-V": -22.9, "PBE0-D3(BJ)": -20.6, "r²SCAN-D4": -30.4, "LC-ωPBE-D3(BJ)": -21.9, "ωB97M-V in C-PCM": -23.7}, "energy_without_thermal_terms_by_ωB97M-V_kJ_per_mol": -92.5, "note": "By ωB97M-V, with the thermal terms, it lies under a neighbouring minimum, and so is no barrier from that side.", "centre": "Si6", "centre's_charge": 1.96, "centre's_neighbours": [{"atoms": "Si6–N5", "group": "NH₂(Si), which leaves", "length_ang": 1.973, "bond_order": 0.43, "charge": -0.94, "hydrogen_bonds_accepted": 0}, {"atoms": "Si6–F7", "group": "F", "length_ang": 1.653, "bond_order": 0.56, "charge": -0.61, "hydrogen_bonds_accepted": 0, "angle_from_the_leaving_atom": 86}, {"atoms": "Si6–F8", "group": "F", "length_ang": 1.652, "bond_order": 0.56, "charge": -0.61, "hydrogen_bonds_accepted": 0, "angle_from_the_leaving_atom": 86}, {"atoms": "Si6–F9", "group": "F", "length_ang": 1.701, "bond_order": 0.52, "charge": -0.65, "hydrogen_bonds_accepted": 0, "angle_from_the_leaving_atom": 169}, {"atoms": "Si6–O13", "group": "OH", "length_ang": 1.604, "bond_order": 0.9, "charge": -1.05, "hydrogen_bonds_accepted": 0, "angle_from_the_leaving_atom": 95}], "other_changing_bonds": [{"atoms": "O10–H23", "length_ang": 1.221, "bond_order": 0.42}, {"atoms": "O13–H23", "length_ang": 1.198, "bond_order": 0.43}]}, {"point": "intermediate 3", "what": "an adduct", "molecules": "Si₂C₃H₁₁NOF₃⁻ + 3 H₂O", "free_energy_at_25_C_kJ_per_mol": {"ωB97M-V": -39.3, "PBE0-D3(BJ)": -33.0, "r²SCAN-D4": -40.0, "LC-ωPBE-D3(BJ)": -38.6, "ωB97M-V in C-PCM": -32.2}, "energy_without_thermal_terms_by_ωB97M-V_kJ_per_mol": -113.1, "centre": "Si6", "centre's_charge": 1.95, "centre's_neighbours": [{"atoms": "Si6–N5", "group": "NH₂(Si), which leaves", "length_ang": 2.02, "bond_order": 0.4, "charge": -0.93, "hydrogen_bonds_accepted": 0}, {"atoms": "Si6–F7", "group": "F", "length_ang": 1.701, "bond_order": 0.53, "charge": -0.65, "hydrogen_bonds_accepted": 0, "angle_from_the_leaving_atom": 169}, {"atoms": "Si6–F8", "group": "F", "length_ang": 1.647, "bond_order": 0.57, "charge": -0.6, "hydrogen_bonds_accepted": 0, "angle_from_the_leaving_atom": 85}, {"atoms": "Si6–F9", "group": "F", "length_ang": 1.651, "bond_order": 0.57, "charge": -0.61, "hydrogen_bonds_accepted": 0, "angle_from_the_leaving_atom": 85}, {"atoms": "Si6–O11", "group": "O", "length_ang": 1.594, "bond_order": 0.9, "charge": -1.05, "hydrogen_bonds_accepted": 3, "angle_from_the_leaving_atom": 92}]}, {"point": "saddle 4", "what": "Between the two ends of its descents, Si6–N5 breaks.", "unstable_mode_per_cm": "72i", "that_mode_mostly_changes": ["N5–Si6"], "free_energy_at_25_C_kJ_per_mol": {"ωB97M-V": -27.0, "PBE0-D3(BJ)": -18.2, "r²SCAN-D4": -27.2, "LC-ωPBE-D3(BJ)": -16.6, "ωB97M-V in C-PCM": -30.7}, "energy_without_thermal_terms_by_ωB97M-V_kJ_per_mol": -103.4, "centre": "Si6", "centre's_charge": 2.0, "centre's_neighbours": [{"atoms": "Si6–N5", "group": "NH₂(Si), which leaves", "length_ang": 2.625, "bond_order": 0.14, "charge": -0.98, "hydrogen_bonds_accepted": 0}, {"atoms": "Si6–F7", "group": "F", "length_ang": 1.615, "bond_order": 0.6, "charge": -0.59, "hydrogen_bonds_accepted": 0, "angle_from_the_leaving_atom": 78}, {"atoms": "Si6–F8", "group": "F", "length_ang": 1.617, "bond_order": 0.6, "charge": -0.59, "hydrogen_bonds_accepted": 0, "angle_from_the_leaving_atom": 76}, {"atoms": "Si6–F9", "group": "F", "length_ang": 1.646, "bond_order": 0.57, "charge": -0.62, "hydrogen_bonds_accepted": 0, "angle_from_the_leaving_atom": 169}, {"atoms": "Si6–O11", "group": "O", "length_ang": 1.561, "bond_order": 1.02, "charge": -1.08, "hydrogen_bonds_accepted": 2, "angle_from_the_leaving_atom": 84}]}, {"point": "the products' complex", "molecules": "SiH₂O₂F₃⁻ + SiC₃H₁₁N + 2 H₂O", "free_energy_at_25_C_kJ_per_mol": {"ωB97M-V": -86.8, "PBE0-D3(BJ)": -77.7, "r²SCAN-D4": -85.7, "LC-ωPBE-D3(BJ)": -81.2, "ωB97M-V in C-PCM": -91.2}, "energy_without_thermal_terms_by_ωB97M-V_kJ_per_mol": -171.2, "centre": "Si6", "centre's_charge": 2.0, "centre's_neighbours": [{"atoms": "Si6–N5", "group": "NH₂(Si), which leaves", "length_ang": 5.587, "bond_order": 0, "charge": -1.0, "hydrogen_bonds_accepted": 1}, {"atoms": "Si6–F7", "group": "F", "length_ang": 1.718, "bond_order": 0.49, "charge": -0.66, "hydrogen_bonds_accepted": 0}, {"atoms": "Si6–F8", "group": "F", "length_ang": 1.689, "bond_order": 0.51, "charge": -0.66, "hydrogen_bonds_accepted": 0}, {"atoms": "Si6–F9", "group": "F", "length_ang": 1.644, "bond_order": 0.59, "charge": -0.61, "hydrogen_bonds_accepted": 0}, {"atoms": "Si6–O10", "group": "OH", "length_ang": 1.676, "bond_order": 0.68, "charge": -0.9, "hydrogen_bonds_accepted": 1}, {"atoms": "Si6–O11", "group": "OH", "length_ang": 1.676, "bond_order": 0.68, "charge": -0.89, "hydrogen_bonds_accepted": 1}]}], "barrier": {"at_25_C_kJ_per_mol": {"ωB97M-V": 52.3, "PBE0-D3(BJ)": 42.2, "r²SCAN-D4": 39.6, "LC-ωPBE-D3(BJ)": 45.2, "ωB97M-V in C-PCM": 53.1}, "range_over_the_methods_kJ_per_mol": 13.5, "that_range_as_percent_of_ωB97M-V's_barrier": 26, "by_ωB97M-V_it_runs": "from intermediate 1 to saddle 2", "its_parts_by_ωB97M-V_kJ_per_mol": {"energy_in_a_vacuum": 103.4, "the_continuum": -42.7, "zero_point_energy": -11.2, "thermal_enthalpy": -2.8, "minus_T_times_entropy": 5.6}, "the_same_rise_by_the_structures'_B3LYP-D4_kJ_per_mol": 41.3}, "rates": [{"celsius": 25, "barrier_by_ωB97M-V_kJ_per_mol": 52.3, "log10_of_the_rate_per_second_with_1_mol_per_L_of_etchant": {"ωB97M-V": 3.6, "PBE0-D3(BJ)": 5.4, "r²SCAN-D4": 5.9, "LC-ωPBE-D3(BJ)": 4.9, "ωB97M-V in C-PCM": 3.5}}, {"celsius": 80, "barrier_by_ωB97M-V_kJ_per_mol": 53.3, "log10_of_the_rate_per_second_with_1_mol_per_L_of_etchant": {"ωB97M-V": 5.0, "PBE0-D3(BJ)": 6.0, "r²SCAN-D4": 6.9, "LC-ωPBE-D3(BJ)": 5.7, "ωB97M-V in C-PCM": 4.8}}], "another_path": {"mechanism": "associative: the centre takes a new group, and the bond breaks afterwards", "points": ["the reactants' complex", "saddle 1", "intermediate 1", {"point": "saddle 5", "what": "Between the two ends of its descents, H23 moves from O12 to N5, H29 moves from O10 to O12 and H30 moves from O13 to O10.", "unstable_mode_per_cm": "911i", "that_mode_mostly_changes": ["O12–H29", "O10–H29"], "free_energy_at_25_C_kJ_per_mol": {"ωB97M-V": -1.1, "PBE0-D3(BJ)": -2.2, "r²SCAN-D4": -12.6, "LC-ωPBE-D3(BJ)": -3.8, "ωB97M-V in C-PCM": 1.4}, "energy_without_thermal_terms_by_ωB97M-V_kJ_per_mol": -66.1, "centre": "Si6", "centre's_charge": 1.98, "centre's_neighbours": [{"atoms": "Si6–N5", "group": "NH₂(Si), which leaves", "length_ang": 1.835, "bond_order": 0.55, "charge": -0.97, "hydrogen_bonds_accepted": 0}, {"atoms": "Si6–F7", "group": "F", "length_ang": 1.697, "bond_order": 0.51, "charge": -0.65, "hydrogen_bonds_accepted": 0, "angle_from_the_leaving_atom": 88}, {"atoms": "Si6–F8", "group": "F", "length_ang": 1.699, "bond_order": 0.51, "charge": -0.65, "hydrogen_bonds_accepted": 0, "angle_from_the_leaving_atom": 89}, {"atoms": "Si6–F9", "group": "F", "length_ang": 1.645, "bond_order": 0.6, "charge": -0.6, "hydrogen_bonds_accepted": 0, "angle_from_the_leaving_atom": 122}, {"atoms": "Si6–O13", "group": "OH", "length_ang": 1.646, "bond_order": 0.76, "charge": -0.92, "hydrogen_bonds_accepted": 1, "angle_from_the_leaving_atom": 115}], "other_changing_bonds": [{"atoms": "N5–H23", "length_ang": 1.082, "bond_order": 0.69}, {"atoms": "O10–H29", "length_ang": 1.201, "bond_order": 0.45}, {"atoms": "O10–H30", "length_ang": 1.581, "bond_order": 0.18}, {"atoms": "O12–H23", "length_ang": 1.631, "bond_order": 0.16}, {"atoms": "O12–H29", "length_ang": 1.234, "bond_order": 0.42}, {"atoms": "O13–H30", "length_ang": 1.021, "bond_order": 0.66}]}, "intermediate 3", "saddle 4", "the products' complex"], "barrier_at_25_C_kJ_per_mol": {"ωB97M-V": 63.2, "PBE0-D3(BJ)": 52.2, "r²SCAN-D4": 47.6, "LC-ωPBE-D3(BJ)": 55.2, "ωB97M-V in C-PCM": 66.1}}, "net_reaction": {"about": "That bond's reaction with the neutral reagent, between separate molecules in the continuum with no explicit water, each at 1 mol/L but for water, which is pure. Against eight measured equilibria, ωB97M-V's net reactions are 28 kJ/mol (109%) too favourable for the four in which HF replaces a borate's OH, and 6 (47%) off on average for the rest.", "smiles": "C[Si](C)(C)N[Si](F)(F)F + O >> C[Si](C)(C)N + O[Si](F)(F)F", "free_energy_at_25_C_kJ_per_mol": {"ωB97M-V": -18.8, "PBE0-D3(BJ)": -16.1, "r²SCAN-D4": -22.2, "LC-ωPBE-D3(BJ)": -13.1, "CCSD(T)": -21.3, "ωB97M-V in C-PCM": -26.0}, "energy_without_thermal_terms_by_ωB97M-V_kJ_per_mol": -0.5}, "other_saddles_or_held_points": {"about": "These are the structures' own B3LYP-D4 energies, with no thermal terms, above the reactants' complex. None is on the paths above.", "list": [{"between": ["the products' complex", "an adduct"], "is_a_saddle": true, "energy_kJ_per_mol": -67.3, "changing_bonds_ang": ["N–Si 2.84"]}, {"between": ["intermediate 1", "an adduct"], "is_a_saddle": true, "energy_kJ_per_mol": -13.0, "changing_bonds_ang": ["N–H 1.31", "Si–O 2.04", "O–H 1.21"]}, {"between": ["intermediate 1", "an adduct"], "is_a_saddle": true, "energy_kJ_per_mol": -0.6, "changing_bonds_ang": ["O–H 1.31", "O–H 1.13", "O–H 1.48", "O–H 1.05"]}, {"between": ["the reactants' complex", "an adduct"], "is_a_saddle": true, "energy_kJ_per_mol": 19.9, "changing_bonds_ang": ["Si–O 2.68"]}]}, "starts_in_the_search": 8613, "doubts": ["Some of these results are doubtful; see the notes after them."], "series": ["SiF₃ bound to N, in which what changes is the group that leaves", "SiF₃–NHSi(CH₃)₃ with each etchant"], "structures_ang": {"the separate cluster": ["C 0.979 1.943 -0.224", "Si 0.353 0.273 0.319", "C -1.317 0.399 1.140", "C 1.602 -0.570 1.416", "N 0.121 -0.733 -1.123", "Si -1.263 -1.390 -1.757", "F -0.970 -2.171 -3.116", "F -2.409 -0.329 -2.095", "F -2.012 -2.435 -0.807", "H 1.165 2.593 0.647", "H 1.925 1.844 -0.781", "H 0.248 2.445 -0.879", "H -1.234 1.020 2.047", "H -1.697 -0.590 1.446", "H -2.065 0.871 0.482", "H 2.554 -0.720 0.881", "H 1.809 0.040 2.311", "H 1.237 -1.556 1.747", "H 0.974 -0.933 -1.653"], "the reactants' complex": ["C 2.914 0.071 0.779", "Si 1.258 -0.819 0.786", "C 1.562 -2.649 0.480", "C 0.482 -0.619 2.483", "N 0.198 -0.159 -0.397", "Si 0.300 -0.109 -2.011", "F -0.889 -0.856 -2.813", "F 1.622 -0.735 -2.704", "F 0.241 1.365 -2.682", "O -2.177 2.916 -1.676", "O -0.761 2.236 0.552", "O -2.370 -0.977 0.231", "O -3.846 0.644 -1.507", "H 2.778 1.148 0.973", "H 3.595 -0.330 1.549", "H 3.411 -0.032 -0.200", "H 2.033 -2.812 -0.504", "H 0.612 -3.210 0.494", "H 2.225 -3.084 1.248", "H -0.490 -1.135 2.540", "H 0.314 0.444 2.722", "H 1.137 -1.043 3.263", "H -1.548 2.717 -2.386", "H -1.658 2.741 -0.848", "H 0.007 2.806 0.706", "H -0.377 1.365 0.217", "H -1.429 -0.688 0.024", "H -2.509 -0.715 1.154", "H -3.288 1.448 -1.595", "H -3.348 0.071 -0.880"], "saddle 1": ["C -2.892 1.168 1.103", "Si -1.313 0.170 1.154", "C -1.667 -1.554 1.783", "C -0.033 1.004 2.227", "N -0.619 0.098 -0.465", "Si -1.352 -0.207 -1.922", "F -2.760 -0.927 -1.576", "F -0.685 -1.280 -2.907", "F -1.885 1.001 -2.832", "O 0.869 0.998 -2.796", "O 2.304 -1.775 0.632", "O 2.258 0.515 -0.663", "O 4.386 -0.231 -2.023", "H -3.334 1.241 2.111", "H -2.700 2.191 0.739", "H -3.642 0.705 0.442", "H -0.744 -2.157 1.810", "H -2.084 -1.523 2.804", "H -2.392 -2.072 1.134", "H 0.903 0.423 2.251", "H 0.200 2.015 1.856", "H -0.403 1.096 3.261", "H 1.489 0.858 -2.004", "H 1.250 0.469 -3.512", "H 1.388 -1.989 0.859", "H 0.400 0.287 -0.490", "H 2.471 1.288 -0.121", "H 2.258 -0.878 0.169", "H 3.586 0.062 -1.477", "H 4.743 -0.995 -1.546"], "intermediate 1": ["C 1.218 2.876 -0.422", "Si 1.218 1.005 -0.484", "C 2.940 0.373 -0.104", "C 0.705 0.422 -2.186", "N 0.186 0.308 0.758", "Si -1.465 0.650 1.143", "F -1.288 -0.111 2.710", "F -1.859 2.046 1.927", "F -1.737 1.412 -0.350", "O -0.013 -2.510 -0.084", "O -2.747 -0.391 0.796", "O -0.833 -2.881 2.587", "O -2.425 -1.974 -1.437", "H 1.925 3.288 -1.163", "H 0.220 3.285 -0.639", "H 1.526 3.234 0.575", "H 3.667 0.759 -0.838", "H 2.978 -0.728 -0.137", "H 3.270 0.694 0.898", "H -0.320 0.741 -2.428", "H 0.750 -0.676 -2.258", "H 1.384 0.840 -2.950", "H 0.715 -0.027 1.564", "H 0.128 -1.563 0.147", "H -2.934 -1.028 1.501", "H -0.822 -2.474 -0.641", "H -0.557 -2.877 1.643", "H -0.996 -1.936 2.771", "H -2.609 -1.344 -0.699", "H -2.228 -1.412 -2.201"], "saddle 2": ["C 0.905 2.013 0.608", "Si 1.045 0.810 -0.800", "C 2.821 0.508 -1.271", "C 0.028 1.340 -2.267", "N 0.364 -0.798 -0.294", "Si 0.895 -1.652 1.212", "F 1.919 -2.658 0.294", "F -0.023 -0.549 2.130", "F 2.229 -1.139 2.032", "O -2.928 1.768 0.338", "O -2.183 -0.720 -0.112", "O -2.666 -2.303 1.930", "O 0.005 -2.956 1.702", "H 1.242 3.005 0.261", "H -0.133 2.108 0.959", "H 1.536 1.718 1.460", "H 2.897 -0.249 -2.069", "H 3.410 0.158 -0.408", "H 3.280 1.440 -1.641", "H -1.021 1.517 -1.981", "H 0.047 0.576 -3.061", "H 0.431 2.277 -2.687", "H -2.541 -1.679 1.140", "H -2.639 0.821 0.148", "H -2.559 -1.040 -0.944", "H 0.539 -1.434 -1.081", "H -2.969 -1.737 2.655", "H -0.907 -2.730 2.004", "H -0.807 -0.731 -0.233", "H -2.216 2.316 -0.023"], "intermediate 2": ["C 0.773 -2.842 -0.417", "Si -0.198 -1.318 -0.858", "C 0.323 -0.645 -2.516", "C -2.033 -1.618 -0.791", "N 0.155 0.019 0.332", "Si 0.587 -0.295 2.198", "F -0.752 -1.255 2.244", "F 2.020 -0.900 1.664", "F 0.972 -0.806 3.762", "O 0.226 3.159 0.935", "O -1.992 2.126 0.082", "O 2.085 2.139 -0.569", "O 0.488 1.272 2.623", "H 0.539 -3.632 -1.150", "H 1.857 -2.655 -0.450", "H 0.514 -3.221 0.584", "H 1.404 -0.429 -2.533", "H -0.218 0.286 -2.752", "H 0.108 -1.377 -3.313", "H -2.312 -2.381 -1.536", "H -2.593 -0.698 -1.021", "H -2.346 -1.976 0.201", "H 0.917 0.606 -0.051", "H -0.668 0.648 0.304", "H 1.878 2.355 -1.489", "H -2.615 2.079 0.821", "H -1.191 2.638 0.438", "H 1.399 2.643 -0.016", "H 0.299 4.036 1.334", "H 0.374 2.042 1.939"], "saddle 3": ["C -0.373 2.520 -0.840", "Si -1.229 1.054 -0.067", "C -2.029 1.528 1.545", "C -2.443 0.285 -1.250", "N 0.074 -0.181 0.222", "Si -0.022 -1.553 1.637", "F -1.551 -1.838 1.079", "F 0.226 -0.304 2.688", "F -0.364 -2.561 2.964", "O 2.768 -1.698 -0.639", "O 2.969 0.818 0.196", "O 0.867 -1.453 -2.469", "O 1.225 -2.400 1.087", "H -1.103 3.311 -1.077", "H 0.136 2.233 -1.774", "H 0.380 2.945 -0.156", "H -2.497 0.665 2.041", "H -2.816 2.275 1.346", "H -1.301 1.976 2.239", "H -1.942 -0.034 -2.178", "H -3.220 1.020 -1.519", "H -2.938 -0.591 -0.805", "H 1.996 -2.063 0.234", "H 3.020 -0.132 -0.113", "H 3.375 0.818 1.075", "H 0.975 0.305 0.355", "H 0.455 -2.320 -2.599", "H 1.651 -1.625 -1.871", "H 0.204 -0.682 -0.671", "H 3.508 -2.319 -0.684"], "intermediate 3": ["C 1.450 -0.419 -1.183", "Si 0.816 1.297 -0.849", "C 0.256 2.163 -2.398", "C 2.094 2.303 0.063", "N -0.634 1.215 0.250", "Si -1.970 -0.298 0.174", "F -3.276 -1.368 -0.041", "F -1.881 -0.114 -1.461", "F -2.983 0.764 0.928", "O 0.945 -0.572 2.603", "O -1.018 -1.272 1.002", "O -0.096 -3.507 -0.108", "O -2.132 -2.855 2.829", "H 2.340 -0.347 -1.830", "H 1.748 -0.927 -0.253", "H 0.702 -1.041 -1.695", "H -0.166 3.154 -2.164", "H 1.114 2.313 -3.073", "H -0.506 1.578 -2.934", "H 2.377 1.816 1.011", "H 3.005 2.411 -0.549", "H 1.717 3.313 0.294", "H -0.316 1.228 1.226", "H 1.743 -0.512 2.060", "H 0.216 -0.839 1.963", "H -1.157 2.092 0.143", "H -0.444 -2.656 0.286", "H 0.549 -3.218 -0.769", "H -2.746 -3.437 2.359", "H -1.747 -2.265 2.116"], "saddle 4": ["C -2.144 2.125 -1.251", "Si -1.593 0.475 -0.567", "C -0.936 0.641 1.174", "C -3.038 -0.721 -0.555", "N -0.301 -0.107 -1.610", "Si 2.122 0.832 -1.240", "F 1.224 2.163 -1.070", "F 2.116 0.386 -2.795", "F 3.579 1.599 -1.265", "O 1.268 -2.162 2.991", "O 2.205 -0.249 -0.116", "O 2.586 0.271 2.445", "O 0.920 -2.504 0.219", "H -2.969 2.537 -0.647", "H -2.506 2.020 -2.287", "H -1.319 2.853 -1.248", "H -0.551 -0.322 1.546", "H -0.121 1.378 1.230", "H -1.743 0.965 1.853", "H -3.843 -0.363 0.108", "H -2.722 -1.716 -0.197", "H -3.460 -0.844 -1.567", "H -0.067 -1.093 -1.481", "H 1.751 -1.308 2.922", "H 2.483 0.119 1.459", "H 1.418 -1.647 0.040", "H -0.479 0.034 -2.606", "H 3.540 0.232 2.607", "H 1.099 -2.391 2.050", "H 1.483 -3.204 -0.142"], "the products' complex": ["C 0.101 1.069 2.309", "Si -1.137 -0.134 1.597", "C -0.322 -1.434 0.533", "C -2.094 -0.956 2.982", "N -2.181 0.803 0.531", "Si 2.736 0.071 -2.019", "F 3.255 -0.868 -0.677", "F 2.258 1.000 -3.347", "F 4.309 0.253 -2.463", "O 1.876 -1.227 -2.639", "O 2.049 1.209 -0.999", "O -0.799 -0.484 -3.247", "O -0.660 1.783 -1.606", "H 0.831 0.546 2.949", "H 0.654 1.592 1.514", "H -0.404 1.831 2.927", "H 0.348 -2.069 1.136", "H -1.076 -2.089 0.065", "H 0.273 -0.974 -0.270", "H -2.852 -1.649 2.581", "H -2.613 -0.207 3.603", "H -1.420 -1.533 3.638", "H -2.904 0.265 0.048", "H 1.905 -2.015 -2.076", "H 2.128 0.986 -0.060", "H -2.640 1.605 0.967", "H 0.109 -0.822 -3.096", "H -0.822 0.340 -2.706", "H -1.186 1.462 -0.820", "H 0.279 1.647 -1.357"], "saddle 5": ["C 2.666 -1.274 0.900", "Si 1.793 -0.431 -0.508", "C 1.834 -1.435 -2.071", "C 2.375 1.313 -0.751", "N 0.032 -0.375 0.014", "Si -1.299 0.281 -1.066", "F -0.707 1.841 -0.757", "F -1.716 -1.313 -1.478", "F -1.063 0.570 -2.668", "O -2.465 2.039 1.781", "O -4.256 -1.566 0.545", "O -0.343 0.982 2.326", "O -2.742 0.545 -0.319", "H 3.740 -1.373 0.674", "H 2.259 -2.284 1.074", "H 2.564 -0.694 1.832", "H 1.399 -2.435 -1.909", "H 2.877 -1.566 -2.403", "H 1.277 -0.941 -2.882", "H 2.189 1.922 0.148", "H 1.878 1.793 -1.606", "H 3.461 1.305 -0.941", "H -0.034 0.185 0.936", "H -0.224 -1.337 0.267", "H -3.707 -0.810 0.222", "H -3.103 1.794 2.466", "H -4.877 -1.165 1.171", "H 0.313 1.682 2.455", "H -1.417 1.540 2.089", "H -2.705 1.206 0.459"]}, "notes_on_the_results": {"doubts": ["Another path's highest level is nearly as low, and its barrier differs by over 10 kJ/mol. Which of the two is taken is uncertain."]}, "run_times": ["search by a learned potential (OrbMol-v2) plus a model of solvation (30 atoms): 691 s on 32 vCPUs (Intel Xeon).", "convergence of saddles, with the descents to their ends, by B3LYP-D4 in C-PCM water, in PySCF, 9 runs (30 atoms): 428 to 1,078 s each on 8 vCPUs (AMD EPYC).", "relaxation of the lowest candidates by B3LYP-D4 in C-PCM water, in PySCF, 6 runs (19 to 30 atoms): 197 to 529 s each on 8 vCPUs (AMD EPYC, Intel Xeon).", "vibrations by B3LYP-D4 in C-PCM water, in PySCF, 10 runs (30 atoms): 595 to 1,010 s each on 32 vCPUs (AMD EPYC, Intel Xeon).", "def2-TZVPD single points in PySCF, in four functionals in SMD water, and in ωB97M-V also in C-PCM and a vacuum, 13 runs (30 atoms): 528 to 1,047 s each on 8 vCPUs (AMD EPYC, Intel Xeon).", "search by a learned potential (OrbMol-v2) plus a model of solvation, 3 runs (11 to 19 atoms): 29 to 298 s each on 16 vCPUs (AMD EPYC).", "vibrations by B3LYP-D4 in C-PCM water, in PySCF (19 atoms): 303 s on 16 vCPUs (Intel Xeon).", "relaxation of the lowest candidates by B3LYP-D4 in C-PCM water, in PySCF, 4 runs (3 to 16 atoms): 16 to 108 s each on 4 vCPUs (AMD EPYC).", "vibrations by B3LYP-D4 in C-PCM water, in PySCF, 4 runs (3 to 16 atoms): 7 to 258 s each on 4 vCPUs (AMD EPYC).", "search by a learned potential (OrbMol-v2) plus a model of solvation, 2 runs (3 to 6 atoms): 10 to 93 s each on 4 vCPUs (AMD EPYC).", "def2-TZVPD single points in PySCF, in four functionals in SMD water, and in ωB97M-V also in C-PCM and a vacuum, 5 runs (3 to 19 atoms): 18 to 369 s each on 4 vCPUs (AMD EPYC)."]}